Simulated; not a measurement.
{"formula": "Dy2O3", "space_group": "C2/m", "property": "shifts of the vibrations at Γ with pressure", "method": {"name": "harmonic modes at Γ, from force constants by perturbation theory in r²SCAN, in cells with 2% less and more volume, with the shape and atoms relaxed", "program": "Our DFT code, with our own scripts for the modes and their slopes", "known_error": "In our tests on 14 insulators without moments, half of 62 measured slopes, all under 10 cm⁻¹ per GPa, were met within 0.4, and nine in ten within 1.1."}, "notes": ["A Grüneisen parameter is −d ln ν/d ln V, and a slope is that times the frequency over the bulk modulus, both at zero pressure and 0 K.", "In our tests, two codes' Grüneisen parameters differed by up to 0.15 for lines above 170 cm⁻¹, and mostly by up to 0.4 for those from 90 to 150, and none under 90 was compared. For a line near 90 cm⁻¹ that pressure softens fast, they were −5.9 and −4.4.", "Polar modes are taken at their transverse frequencies.", "The cell's angles change too, so the axes' changes needn't add up to the volume's.", "Our tests of these vibrations against measurement had no crystal with a partly filled 4f shell in the core.", "The remaining notes are on the crystal's structure and ground state.", "Dy is calculated as trivalent, with its 4f electrons held in the core, so their moment and levels are left out. Its PAW file is pslibrary's, regenerated with an added f projector that was set by agreement with VASP.", "The gap in r²SCAN is usually too narrow, but the 4f levels that are left out, above all Pr's and Tb's, can really lie inside a wide gap, and make the real one narrower still."], "caution": "The crystal's structure or ground state is in some doubt; see the notes after the results.", "values": {"highest_mode_slope_cm-1_per_GPa": 4.8, "highest_mode_gruneisen_parameter": 1.2, "least_gruneisen_parameter_of_modes_from_50_cm-1": -2.2, "modes": [{"frequency_cm-1": 69, "symmetry": "Bg", "allowed_in": "Raman", "gruneisen_parameter": 1.6, "slope_cm-1_per_GPa": 0.7, "kinetic_energy_and_motion": "Dy 94%"}, {"frequency_cm-1": 73, "symmetry": "Au", "allowed_in": "infrared", "gruneisen_parameter": 1.9, "slope_cm-1_per_GPa": 0.9, "kinetic_energy_and_motion": "Dy 92%"}, {"frequency_cm-1": 74, "symmetry": "Bu", "allowed_in": "infrared", "gruneisen_parameter": -2.2, "slope_cm-1_per_GPa": -1.0, "kinetic_energy_and_motion": "Dy 77%, O 23%"}, {"frequency_cm-1": 88, "symmetry": "Ag", "allowed_in": "Raman", "gruneisen_parameter": 1.2, "slope_cm-1_per_GPa": 0.7, "kinetic_energy_and_motion": "Dy 96%"}, {"frequency_cm-1": 100, "symmetry": "Bg", "allowed_in": "Raman", "gruneisen_parameter": 1.8, "slope_cm-1_per_GPa": 1.1, "kinetic_energy_and_motion": "Dy 97%"}, {"frequency_cm-1": 100, "symmetry": "Au", "allowed_in": "infrared", "gruneisen_parameter": 1.6, "slope_cm-1_per_GPa": 1.0, "kinetic_energy_and_motion": "Dy 97%"}, {"frequency_cm-1": 106, "symmetry": "Bu", "allowed_in": "infrared", "gruneisen_parameter": 1.7, "slope_cm-1_per_GPa": 1.1, "kinetic_energy_and_motion": "Dy 94%"}, {"frequency_cm-1": 112, "symmetry": "Ag", "allowed_in": "Raman", "gruneisen_parameter": 1.1, "slope_cm-1_per_GPa": 0.8, "kinetic_energy_and_motion": "Dy 95%"}, {"frequency_cm-1": 119, "symmetry": "Bg", "allowed_in": "Raman", "gruneisen_parameter": 1.0, "slope_cm-1_per_GPa": 0.7, "kinetic_energy_and_motion": "Dy 98%"}, {"frequency_cm-1": 126, "symmetry": "Ag", "allowed_in": "Raman", "gruneisen_parameter": 1.5, "slope_cm-1_per_GPa": 1.2, "kinetic_energy_and_motion": "Dy 93%"}, {"frequency_cm-1": 135, "symmetry": "Bu", "allowed_in": "infrared", "gruneisen_parameter": 3.7, "slope_cm-1_per_GPa": 3.2, "kinetic_energy_and_motion": "Dy 66%, O 34%"}, {"frequency_cm-1": 162, "symmetry": "Ag", "allowed_in": "Raman", "gruneisen_parameter": 1.4, "slope_cm-1_per_GPa": 1.4, "kinetic_energy_and_motion": "Dy 80%, O 20%"}, {"frequency_cm-1": 178, "symmetry": "Bu", "allowed_in": "infrared", "gruneisen_parameter": 1.7, "slope_cm-1_per_GPa": 1.9, "kinetic_energy_and_motion": "Dy 66%, O 34%"}, {"frequency_cm-1": 178, "symmetry": "Ag", "allowed_in": "Raman", "gruneisen_parameter": 1.6, "slope_cm-1_per_GPa": 1.8, "kinetic_energy_and_motion": "Dy 95%"}, {"frequency_cm-1": 216, "symmetry": "Bu", "allowed_in": "infrared", "gruneisen_parameter": 1.94, "slope_cm-1_per_GPa": 2.6, "kinetic_energy_and_motion": "Dy 52%, O 48%"}, {"frequency_cm-1": 223, "symmetry": "Ag", "allowed_in": "Raman", "gruneisen_parameter": 1.29, "slope_cm-1_per_GPa": 1.8, "kinetic_energy_and_motion": "Dy 95%"}, {"frequency_cm-1": 254, "symmetry": "Bu", "allowed_in": "infrared", "gruneisen_parameter": 1.94, "slope_cm-1_per_GPa": 3.1, "kinetic_energy_and_motion": "O 69%, Dy 31%"}, {"frequency_cm-1": 257, "symmetry": "Au", "allowed_in": "infrared", "gruneisen_parameter": 2.88, "slope_cm-1_per_GPa": 4.7, "kinetic_energy_and_motion": "O 91%; stretches Dy–O"}, {"frequency_cm-1": 271, "symmetry": "Ag", "allowed_in": "Raman", "gruneisen_parameter": 1.2, "slope_cm-1_per_GPa": 2.1, "kinetic_energy_and_motion": "O 79%, Dy 21%"}, {"frequency_cm-1": 279, "symmetry": "Ag", "allowed_in": "Raman", "gruneisen_parameter": 1.76, "slope_cm-1_per_GPa": 3.1, "kinetic_energy_and_motion": "O 88%; stretches Dy–O"}, {"frequency_cm-1": 288, "symmetry": "Bu", "allowed_in": "infrared", "gruneisen_parameter": 2.4, "slope_cm-1_per_GPa": 4.4, "kinetic_energy_and_motion": "O 89%; stretches Dy–O"}, {"frequency_cm-1": 299, "symmetry": "Bu", "allowed_in": "infrared", "gruneisen_parameter": 1.67, "slope_cm-1_per_GPa": 3.2, "kinetic_energy_and_motion": "O 90%; stretches Dy–O"}, {"frequency_cm-1": 308, "symmetry": "Au", "allowed_in": "infrared", "gruneisen_parameter": 2.57, "slope_cm-1_per_GPa": 5.0, "kinetic_energy_and_motion": "O 98%; stretches Dy–O"}, {"frequency_cm-1": 313, "symmetry": "Bg", "allowed_in": "Raman", "gruneisen_parameter": 3.05, "slope_cm-1_per_GPa": 6.1, "kinetic_energy_and_motion": "O 97%; stretches Dy–O"}, {"frequency_cm-1": 370, "symmetry": "Au", "allowed_in": "infrared", "gruneisen_parameter": 1.6, "slope_cm-1_per_GPa": 3.8, "kinetic_energy_and_motion": "O 94%; stretches Dy–O"}, {"frequency_cm-1": 379, "symmetry": "Bu", "allowed_in": "infrared", "gruneisen_parameter": 1.88, "slope_cm-1_per_GPa": 4.5, "kinetic_energy_and_motion": "O 93%; stretches Dy–O"}, {"frequency_cm-1": 397, "symmetry": "Ag", "allowed_in": "Raman", "gruneisen_parameter": 1.75, "slope_cm-1_per_GPa": 4.4, "kinetic_energy_and_motion": "O 98%; stretches Dy–O"}, {"frequency_cm-1": 407, "symmetry": "Bg", "allowed_in": "Raman", "gruneisen_parameter": 1.37, "slope_cm-1_per_GPa": 3.5, "kinetic_energy_and_motion": "O 97%; stretches Dy–O"}, {"frequency_cm-1": 415, "symmetry": "Au", "allowed_in": "infrared", "gruneisen_parameter": 1.55, "slope_cm-1_per_GPa": 4.1, "kinetic_energy_and_motion": "O 97%; stretches Dy–O"}, {"frequency_cm-1": 426, "symmetry": "Bu", "allowed_in": "infrared", "gruneisen_parameter": 1.37, "slope_cm-1_per_GPa": 3.7, "kinetic_energy_and_motion": "O 98%; stretches Dy–O"}, {"frequency_cm-1": 437, "symmetry": "Ag", "allowed_in": "Raman", "gruneisen_parameter": 1.4, "slope_cm-1_per_GPa": 3.9, "kinetic_energy_and_motion": "O 98%; stretches Dy–O"}, {"frequency_cm-1": 438, "symmetry": "Bg", "allowed_in": "Raman", "gruneisen_parameter": 1.65, "slope_cm-1_per_GPa": 4.6, "kinetic_energy_and_motion": "O 97%; stretches Dy–O"}, {"frequency_cm-1": 451, "symmetry": "Bg", "allowed_in": "Raman", "gruneisen_parameter": 1.44, "slope_cm-1_per_GPa": 4.1, "kinetic_energy_and_motion": "O 99%; stretches Dy–O"}, {"frequency_cm-1": 452, "symmetry": "Au", "allowed_in": "infrared", "gruneisen_parameter": 1.69, "slope_cm-1_per_GPa": 4.9, "kinetic_energy_and_motion": "O 97%; stretches Dy–O"}, {"frequency_cm-1": 470, "symmetry": "Ag", "allowed_in": "Raman", "gruneisen_parameter": 0.98, "slope_cm-1_per_GPa": 2.9, "kinetic_energy_and_motion": "O 97%; stretches Dy–O"}, {"frequency_cm-1": 477, "symmetry": "Bu", "allowed_in": "infrared", "gruneisen_parameter": 1.44, "slope_cm-1_per_GPa": 4.4, "kinetic_energy_and_motion": "O 97%; stretches Dy–O"}, {"frequency_cm-1": 510, "symmetry": "Ag", "allowed_in": "Raman", "gruneisen_parameter": 1.4, "slope_cm-1_per_GPa": 4.5, "kinetic_energy_and_motion": "O 99%; stretches Dy–O"}, {"frequency_cm-1": 538, "symmetry": "Bu", "allowed_in": "infrared", "gruneisen_parameter": 1.25, "slope_cm-1_per_GPa": 4.2, "kinetic_energy_and_motion": "O 99%; stretches Dy–O"}, {"frequency_cm-1": 571, "symmetry": "Bu", "allowed_in": "infrared", "gruneisen_parameter": 0.93, "slope_cm-1_per_GPa": 3.4, "kinetic_energy_and_motion": "O 99%; stretches Dy–O"}, {"frequency_cm-1": 600, "symmetry": "Bu", "allowed_in": "infrared", "gruneisen_parameter": 1.13, "slope_cm-1_per_GPa": 4.3, "kinetic_energy_and_motion": "O 96%; stretches Dy–O"}, {"frequency_cm-1": 605, "symmetry": "Ag", "allowed_in": "Raman", "gruneisen_parameter": 1.25, "slope_cm-1_per_GPa": 4.8, "kinetic_energy_and_motion": "O 96%; stretches Dy–O"}, {"frequency_cm-1": 622, "symmetry": "Ag", "allowed_in": "Raman", "gruneisen_parameter": 1.2, "slope_cm-1_per_GPa": 4.8, "kinetic_energy_and_motion": "O 99%; stretches Dy–O"}], "bulk_modulus_GPa": 158, "percent_change_of_axes_for_1_percent_of_volume": {"a": 0.5, "b": 0.22, "c": 0.31}}, "measured": ["Measured on Dy2O3 (Ia-3): bulk modulus 150 GPa (293 K).", "Measured on Dy2O3 (Mn2O3 type, Ia-3): bulk modulus 150.62 GPa (polycrystal, 298 K, adiabatic, resonance)."], "structure": {"cell": {"a": 13.91, "b": 3.486, "c": 8.596, "beta": 100.07}, "sites": [["Dy", "4i", 0.135, 0, 0.487], ["Dy", "4i", 0.1907, 0, 0.1373], ["Dy", "4i", 0.4669, 0, 0.1869], ["O", "2a", 0, 0, 0], ["O", "4i", 0.0287, 0, 0.6564], ["O", "4i", 0.2941, 0, 0.3764], ["O", "4i", 0.3251, 0, 0.0299], ["O", "4i", 0.3721, 0, 0.7175]], "relaxed_in": "r²SCAN", "starting_structure": "a calculated one from the Open Quantum Materials Database"}, "ground_state": {"method": "r²SCAN", "program": "our DFT code", "energy_above_hull_meV_per_atom": 27, "magnetic_order_without_4f_moments": "none"}, "notes_on_the_results": {"notes": ["A separate calculation of its harmonic spectrum, by frozen waves, found no imaginary mode at its own wavevectors.", "The remaining notes are on the crystal's structure and ground state.", "The crystal lies 27 meV per atom above another structure of this formula, one from the Materials Project in space group Ia-3."]}, "run_times": {"this_property": ["Our DFT code, r²SCAN relaxation in a fixed cell, 9 runs (15 atoms, 225 k-points): from 13 s (3 steps) to 18 s (4 steps) on 16 vCPUs (AMD EPYC), summing to 2.2 min.", "Our DFT code, r²SCAN DFPT Γ-point phonons with their ground state, 3 runs (15 atoms, 60 k-points): 6.2 to 7.6 min each on 16 vCPUs (AMD EPYC), summing to 21 min.", "Together these used 6.1 vCPU-hours."]}}